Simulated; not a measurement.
{"formula": "MnTeSe4", "space_group": "P2/m", "property": "orbital make-up of the electronic states", "method": {"name": "r²SCAN+rVV10, with Löwdin's projections of the states", "program": "our DFT code", "known_error": "In our tests on 61 crystals, our DFT code and VASP agreed within 0.05 eV on a centre and 1 point on a share nine times in ten, but another choice of orbitals often changes a share by 10 to 60% of itself, and typically moves a centre by 0.1 eV, or by 0.3 for an early metal's d and 0.7 for a metal's p."}, "notes": ["Our DFT code projects the states on free atoms' orbitals, made orthogonal by Löwdin's method, and our own script averages over energy, so counts and shares are approximate.", "A shell's centre is the mean energy of the middle 80% of its filled states, over all its element's atoms, and its marks are the means around their 10% and 90% points. Its count includes its share of the bonds, so a formally empty shell has one too.", "Energies are from the Fermi level, and states are counted down to −12 eV, or −17 for Te 5s, Te 5p and Se 4p. A shell may have gaps between its marks, so its centre is a mean and needn't be a level. Weight in a distant band can pull a mark far out, and the centre too.", "Densities of states are of both spins, and are converged to about 5%, except beside narrow peaks and in dips. Those at the Fermi level are averaged over about 0.1 eV, so beside a steep edge they take in its tail.", "The rest of the states lies in shells that aren't named, such as most elements' outer s, or in no orbital, as between the atoms. Most metals' empty p shells aren't projected on, so their neighbours' counts and shares take in part of that weight.", "These states are calculated without spin–orbit coupling, which would split Se 4p and Te 5p.", "The remaining notes are on the crystal's structure and ground state.", "Without a U, r²SCAN+rVV10 can turn an insulating sulfide or selenide with moments into a metal, as r²SCAN did GaV₄S₈ in our tests, though most such metals had no gap in HSE06 either.", "r²SCAN+rVV10 can give a metal moments that are too large, or that the real one lacks, and can choose the wrong order."], "values": {"filled_shells": {"Mn 3d": {"electrons_per_atom": 5.3, "centre_eV": -3.55, "lower_mark_eV": -4.7, "upper_mark_eV": -1.9}, "Te 5s": {"electrons_per_atom": 1.9, "centre_eV": -11.83, "lower_mark_eV": -15.3, "upper_mark_eV": -3.5}, "Te 5p": {"electrons_per_atom": 3.2, "centre_eV": null, "lower_mark_eV": null, "upper_mark_eV": -2.7}, "Se 4p": {"electrons_per_atom": 4.4, "centre_eV": -3.02, "lower_mark_eV": -5.6, "upper_mark_eV": -0.9}}, "states_at_the_fermi_level_per_eV_per_atom": 0.26, "mean_states_per_eV_per_atom_in_ranges_from_the_fermi_level": {"−1.5 to 0 eV": 0.5, "−0.3 to 0 eV": 0.33, "0 to 0.3 eV": 0.24, "0 to 1.5 eV": 0.44}, "shares_at_the_fermi_level_percent": {"Se 4p": 75, "Mn 3d": 13, "Te 5s": 6, "Te 5p": 2, "the rest": 3}, "states_at_the_fermi_level_per_eV_per_atom_of_its_element": {"Mn 3d": 0.21, "Te 5s": 0.096, "Te 5p": 0.035, "Se 4p": 0.29}}, "structure": {"cell": {"a": 5.852, "b": 3.749, "c": 6.572, "beta": 91.09}, "sites": [["Mn", "1a", 0, 0, 0], ["Te", "1f", 0, 0.5, 0.5], ["Se", "2m", 0.2686, 0, 0.3062], ["Se", "2n", 0.2471, 0.5, 0.8629]], "relaxed_in": "r²SCAN+rVV10", "starting_structure": "a calculated one from the Open Quantum Materials Database"}, "ground_state": {"method": "r²SCAN+rVV10", "program": "our DFT code", "energy_above_hull_meV_per_atom": 48, "magnetic_order": "ferromagnetic"}, "notes_on_the_results": {"notes": ["Part of Te 5p lies far down, among the s bands, which pull its lower mark down to −11.4 eV, and can pull its centre too, which comes out at −5.31 eV, so neither is given as a value.", "Within 1.5 eV of the Fermi level the density of states, per eV and atom and averaged over about 0.1 eV, is highest (0.83) at the upper end of that range. Within 1.5 eV of the Fermi level it is lowest (0.20) at +0.90 eV."]}, "run_times": {"this_property": ["Our DFT code, r²SCAN+rVV10 single point with density of states (6 atoms, 360 k-points, 1,980-point k-mesh for the density of states, spin-polarised): 77 s on 16 vCPUs (Intel Xeon)."]}}